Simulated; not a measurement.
{"formula": "FeZrI6", "space_group": "P-31m", "property": "refractive index and optical absorption", "method": {"name": "r²SCAN+U+rVV10 by independent particles, moved to HSE06's gap, without excitons, local fields, phonons or spin–orbit coupling", "program": "dft", "known_error": "We have no test on magnets, and in our tests on 54 other crystals with direct gaps over 1.2 eV, it missed the refractive index measured below the gap by 3% on average."}, "notes": ["In a magnet one shift for all transitions is crude, and those within an ion's own shell, which colour many such crystals, are missing. Local fields would lower the index and the absorption most for light polarised perpendicular to its chains. If p, d or f levels of I form a band edge, spin–orbit coupling mixes them, which can brighten a weak or forbidden transition, though not one that parity forbids.", "Spin–orbit coupling, which is left out, narrows the band gap by an estimated 0.19 eV, and may move the onsets by as much.", "The onsets share the error of HSE06's gap. In our tests on 44 magnetic insulators of 3d metals, HSE06 missed the measured gap, mostly an edge of absorption, by 0.7 eV on average, and was usually too wide.", "The remaining notes are on the crystal's structure and ground state.", "In our tests on five chlorides and bromides, the gap in r²SCAN with a U was up to 1.5 eV too narrow.", "With spin–orbit coupling a gap in r²SCAN+U+rVV10 is usually too narrow, so it needn't be nearer the real one than the gap without.", "r²SCAN+U+rVV10 can choose the wrong magnetic order, or give one to a crystal that really has none."], "values": {"refractive_index_at_long_wavelengths": 2.36, "electronic_permittivity": 5.55, "refractive_index_at_589_nm": 2.6, "refractive_index_at_589_nm_by_polarisation": {"across c": 2.52, "along c": 2.76}, "birefringence_at_long_wavelengths": 0.158, "birefringence_at_589_nm": 0.246, "abbe_number": null, "onset_of_direct_absorption_at_1_per_μm_eV": 2.84, "onset_above_band_gap_eV": 0.27, "onset_of_direct_absorption_at_10_per_μm_eV": 2.96, "direct_absorption_at_589_nm_per_μm": 0, "efficiency_of_an_ideal_solar_cell_0.5_μm_thick_by_direct_absorption_percent": 6.3}, "structure": {"cell": {"a": 7.198, "c": 6.662}, "sites": [["Fe", "1a", 0, 0, 0], ["Zr", "1b", 0, 0, 0.5], ["I", "6k", 0.3215, 0, 0.2473]], "relaxed_in": "r²SCAN+U+rVV10 (U = 2.5 eV on Fe)", "starting_structure": "a calculated one from the Alexandria database"}, "ground_state": {"method": "r²SCAN+U+rVV10", "program": "dft", "energy_above_hull_meV_per_atom": 3, "magnetic_order": "antiferromagnetic"}, "notes_on_the_results": {"notes": ["Every transition is moved up by 0.65 eV, which makes the least direct gap 2.66 eV, as in HSE06. The band gap in HSE06 is 2.56 eV, and without phonons nothing is absorbed between the two.", "The transition across r²SCAN+U+rVV10's least direct gap is forbidden or nearly so: its Kane energy 2|p|²/m is under 0.01 eV. The first transition at that point whose mean Kane energy is 1 eV or more lies 0.55 eV higher.", "The polarisations' onsets lie close together: their spread, from where one reaches 1 per μm to where all do, is 0.05 eV.", "Up to 10 eV, the mean ε₂, smoothed by 0.1 eV, has peaks of 10 at 3.2 eV, 4.7 at 5.3 eV, 3.9 at 6.0 eV and 6.3 at 8.0 eV.", "The mean index rises by 0.2972 from 656 to 486 nm, for an Abbe number of 5.4, which doesn't count, since the crystal absorbs at or near those wavelengths.", "Sunlight (AM1.5G) offers 5.5 mA/cm² above the band gap of 2.56 eV, of which a film 500 nm thick on a mirror, with no reflection at its front, absorbs 3.1 by direct transitions. With only the radiative loss of a perfect absorber with that gap, a film's efficiency would be 6.3%.", "The remaining notes are on the crystal's structure and ground state.", "The crystal's relaxation began in space group C2/m with 8 atoms in the primitive cell, and ended within 0.03 Å of the higher symmetry of space group P-31m."]}, "run_times": {"this_property": ["HSE06 single point with band energies (16 atoms, 18 k-points, bands at 5 k-points, spin-polarised): 49 s on 32 vCPUs (AMD EPYC).", "r²SCAN+U+rVV10 single point with independent-particle optics (16 atoms, 80 k-points, 40-point k-mesh for the optics, 251 bands, k·p interpolation between the k-points, spin-polarised): 62 s on 16 vCPUs (AMD EPYC).", "r²SCAN+U+rVV10 single point with independent-particle optics (16 atoms, 80 k-points, 1 k-point for the optics, 54 empty bands, spin-polarised): 85 s on 16 vCPUs (Intel Xeon).", "Together these used 65 vCPU-minutes."]}}